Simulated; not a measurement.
{"formula": "YFeCoB2", "space_group": "I-4m2", "property": "surface energy and work function", "of": {"face": "(1 0 1)", "terminations": ["B, with Co at 0.29 Å beneath it as cut", "B, with Fe at 0.29 Å beneath it as cut"]}, "method": {"name": "r²SCAN on a slab", "program": "dft", "known_error": "In our r²SCAN tests, work functions were 0.2 eV too low on average and up to 0.7 (37 faces of 16 crystals), and five elements' mean surface energies within 21% of measurement; compounds' are untested."}, "notes": ["The slab has no spin, so any moment that Fe or Co would take up at the face is left out.", "The surface stress is rough: in our test on one face of a metal, it went from 0.8 to 1.9 N/m with the mesh and the thickness.", "The cut breaks 22.4 Y–B (2.96 Å), 11.2 Fe–Co (2.54 Å), 5.6 Co–B (1.97 Å), 5.6 Fe–B (1.97 Å), 5.6 Y–Co (2.93 Å), 5.6 Y–Fe (2.93 Å) and 5.6 Y–Y (3.60 Å) bonds per nm², for the two new faces together.", "The slab's two sides differ, so its energy and stress are their means, and any pair of numbers is in the order of the terminations.", "The slab is bare and stoichiometric. A learned potential (PET-OMat) chose its cut and starting positions, from which r²SCAN relaxed it, with its middle held. A reconstruction may have been missed, and no other thickness was tried.", "The remaining notes are on the crystal's structure and ground state.", "r²SCAN puts the magnetic metals Cr, Fe and Co too low in energy beside many of their compounds, so one that has been made can seem unstable, most of all where that element is among its competing phases."], "caution": "Some of these results are doubtful; see the notes after them.", "values": {"mean_surface_energy_J_per_m2": 2.7, "work_function_eV": [4.79, 5.01], "mean_tensile_surface_stress_averaged_over_directions_N_per_m": 1.1, "outer_atoms_move_out_from_slab_middle_A": [{"B": -0.16}, {"B": -0.11}]}, "structure": {"cell": {"a": 3.597, "c": 9.277}, "sites": [["Y", "2a", 0, 0, 0], ["Fe", "2c", 0, 0.5, 0.25], ["Co", "2d", 0, 0.5, 0.75], ["B", "4e", 0, 0, 0.3363]], "relaxed_in": "r²SCAN", "starting_structure": "a calculated one from the Open Quantum Materials Database", "slab": {"atoms": 25, "thickness_A": 16.8, "surface_cell": {"a": 3.6, "b": 5.29, "gamma": 109.9}}}, "ground_state": {"method": "r²SCAN", "program": "dft", "energy_above_hull_meV_per_atom": 49, "magnetic_order": "none"}, "notes_on_the_results": {"notes": ["Those differ slightly, which adds to the error of any difference between the runs, and can by itself fail a check."]}, "run_times": {"this_property": ["The learned potential PET-OMat, first guess at the structure, which DFT may not use (5 atoms): 10 s on 4 vCPUs (AMD EPYC).", "The learned potential PET-OMat, screening and relaxations of candidate slabs, 3 runs (at most 112 atoms): from 31 s (1 face) to 3.3 min (12 faces) on 16 vCPUs, summing to 4.4 min.", "r²SCAN relaxation in a fixed cell, 4 runs (cell with vacuum): from 14 s (15 atoms, 121 k-points, 5 steps) to 80 s (30 atoms, 55 k-points, 5 steps) on 16 vCPUs, summing to 2.9 min.", "r²SCAN single point, 4 runs: from 19 s (15 atoms, 256 k-points, cell with vacuum) to 1.9 min (30 atoms, 128 k-points, cell with vacuum) on 16 vCPUs, summing to 3.9 min.", "r²SCAN single point, 3 runs (5 atoms): from 76 s to 2.3 min (both of those: 3,584 k-points) on 4 vCPUs (Intel Xeon), summing to 5.3 min.", "r²SCAN single point (30 atoms, 121 k-points, cell with vacuum): 2.1 min on 16 vCPUs (Intel Xeon).", "Together these used 3.9 vCPU-hours.", "These runs were for 4 cuts of its faces together."]}}